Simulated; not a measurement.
{"formula": "HgCdTeSe", "space_group": "R3m", "property": "quasiparticle band gap", "method": {"name": "G₀W₀ from HSE06, without phonons or spin–orbit coupling", "program": "dft", "known_error": "In our tests on six crystals whose gaps in r²SCAN are too narrow to start from, G₀W₀ from HSE06 without spin–orbit coupling was 0.1 to 0.5 eV wider than the measured gap."}, "notes": ["Spin–orbit coupling on Hg and Te can narrow the gap by tenths of an eV or more where their p or d states form a band edge, above all a degenerate one.", "The DFT code gives the quasiparticle levels, and our own scripts extrapolate them in plane waves and k-points and interpolate them onto a denser mesh of k-points."], "caution": "The crystal's structure or ground state is in some doubt; see the notes after the results.", "values": {"band_gap_eV": 0.59, "gap_type": "direct", "valence_top_at": "Γ", "conduction_bottom_at": "Γ", "least_direct_gap_eV": 0.59, "numerical_error_eV": 0.08, "quasiparticle_weight_at_valence_top": 0.73, "quasiparticle_weight_at_conduction_bottom": 0.75, "gap_between_the_same_states_in_HSE06_eV": 0.4, "gap_between_the_same_states_with_bare_exchange_eV": 4.9, "band_gap_with_spin_orbit_eV": null}, "structure": {"cell": {"a": 4.474, "c": 21.856}, "sites": [["Hg", "3a", 0, 0, 0], ["Cd", "3a", 0, 0, 0.4892], ["Te", "3a", 0, 0, 0.6189], ["Se", "3a", 0, 0, 0.122]], "relaxed_in": "r²SCAN+rVV10", "starting_structure": "a calculated one from the Alexandria database"}, "ground_state": {"method": "r²SCAN+rVV10", "program": "dft", "energy_above_hull_meV_per_atom": 41, "band_gap_eV": 0.0, "band_gap_with_spin_orbit_eV": 0.0, "magnetic_order": "none"}, "notes_on_the_results": {"notes": ["On 128 k-points, with the screening and the empty bands cut off at 100 eV, G₀W₀'s gap is an unconverged 0.44 eV. Extrapolating the mesh, from 64 and 128 points, changes that by +0.06 eV. Extrapolating the basis, by runs with harder PAW files and cutoffs of up to 400 eV on a coarser mesh, and by a remainder that is fitted to higher cutoffs in small cells, changes it by +0.08 eV. The numerical error is about ±0.08 eV, mostly from the k-mesh.", "The gap with spin–orbit coupling isn't given. The coupling's effect is taken from r²SCAN's band edges, and without a hybrid the crystal has hardly any gap.", "The remaining notes are on the crystal's structure and ground state.", "The ground state's bands, in r²SCAN+rVV10, touch or overlap only slightly, and that functional can close a real gap."]}, "run_times": {"this_property": ["G₀W₀@HSE06 quasiparticle energies with their ground state, 2 runs (4 atoms, 323 bands, 100 eV screening cutoff): 8 s (4 k-points) and 44 s (64 k-points) on 4 vCPUs (AMD EPYC).", "G₀W₀@HSE06 quasiparticle energies with their ground state, 4 runs (4 atoms): from 10 s (4 k-points, 644 bands, 165 eV screening cutoff) to 45 s (128 k-points, 323 bands, 100 eV screening cutoff) on 16 vCPUs (AMD EPYC), summing to 2.0 min.", "r²SCAN single point, 2 runs (4 atoms): 7 s (108 k-points) and 29 s (1,728 k-points) on 4 vCPUs (AMD EPYC).", "r²SCAN single point with band energies, 2 runs (4 atoms, 392 k-points): 11 s (bands at 3 k-points) and 26 s (bands at 180 k-points) on 4 vCPUs (AMD EPYC).", "r²SCAN single point with band energies (4 atoms, 392 k-points, bands at 663 k-points): 16 s on 16 vCPUs (AMD EPYC).", "Together these used 45 vCPU-minutes."]}}